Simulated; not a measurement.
{"formula": "C18H20CuN4O6", "space_group": "P-1", "property": "surface energy and band edges", "of": {"face": "(0 1 0)", "termination": "H, with O (out of COH) at 0.66 Å, N at 1.10 Å, H at 1.34 Å, C at 1.90 Å, CH (out of COH) at 2.15 Å, CH at 2.50 Å, C at 2.77 Å and C at 3.45 Å beneath it as cut"}, "method": {"name": "r²SCAN+rVV10 on a slab, with HSE06 for the band edges that are marked so", "program": "dft", "known_error": "Magnets with a gap are untested, and on ten faces of other crystals ionisation energies were on average 0.8 eV too low in r²SCAN and 0.4 eV off in HSE06, and up to 1.7 and 1.1 too low."}, "notes": ["The slab was started in the crystal's magnetic order, and no other was tried at the face.", "Layers, chains or molecules can stay where the learned potential left them, with forces under the limit, so the outer atoms' moves are unsure.", "The moments are sizes, for each element's outermost atoms, however deep those lie. Each is within a sphere whose radius is about 0.4 of its atom's shortest bond, so a change in that bond at the face changes the value by that alone.", "The cut isn't flat, but goes round some atoms.", "The cut breaks only hydrogen bonds, 3.1 H···O (1.60 Å) per nm², for the two new faces together.", "The slab's atoms weren't shaken in DFT, so any distortion that orders the orbitals at the face may have been missed. In our tests with a U on six faces whose ions have a choice of orbitals, shaking lowered two surface energies, by 12 and 23%.", "The slab is bare and stoichiometric. A learned potential (PET-OMat) chose its cut and starting positions, from which r²SCAN+rVV10 relaxed it, with its middle held. A reconstruction may have been missed.", "The remaining notes are on the crystal's structure and ground state.", "r²SCAN binds monovalent Cu in oxides too weakly against divalent Cu and the metal, by about 0.1 eV for each Cu atom in our test against measurement. So it makes Cu₂O unstable against CuO and Cu, though the real one is stable.", "Without a U, the gap in r²SCAN+rVV10 of a compound with moments on an open d shell can be several times too narrow.", "r²SCAN+rVV10 can choose the wrong magnetic order, or give one to a crystal that really has none."], "caution": "The crystal's structure or ground state is in some doubt; see the notes after the results.", "structure": {"cell": {"a": 7.643, "b": 7.73, "c": 8.967, "alpha": 65.48, "beta": 71, "gamma": 79.57}, "sites": [["N", "2i", 0.1972, 0.1677, 0.9547], ["N", "2i", 0.2361, 0.4529, 0.3338], ["H", "2i", 0.0419, 0.2958, 0.4826], ["H", "2i", 0.1702, 0.3445, 0.7147], ["H", "2i", 0.1902, 0.8092, 0.564], ["H", "2i", 0.2182, 0.05, 0.4244], ["H", "2i", 0.2302, 0.6065, 0.0824], ["H", "2i", 0.2428, 0.0104, 0.1894], ["H", "2i", 0.4547, 0.5135, 0.6276], ["H", "2i", 0.4694, 0.8309, 0.8771], ["H", "2i", 0.4795, 0.7986, 0.6373], ["H", "2i", 0.48, 0.1447, 0.5808], ["Cu", "1a", 0, 0, 0], ["C", "2i", 0.1395, 0.9984, 0.6885], ["C", "2i", 0.2469, 0.9415, 0.5402], ["C", "2i", 0.2541, 0.3094, 0.8011], ["C", "2i", 0.2939, 0.1246, 0.0675], ["C", "2i", 0.3033, 0.5667, 0.1792], ["C", "2i", 0.4125, 0.4032, 0.7535], ["C", "2i", 0.4547, 0.9099, 0.5206], ["C", "2i", 0.4532, 0.2136, 0.0298], ["C", "2i", 0.4798, 0.6477, 0.1329], ["O", "2i", 0.0226, 0.1376, 0.6706], ["O", "2i", 0.0694, 0.3895, 0.3606], ["O", "2i", 0.1697, 0.8977, 0.8325]], "relaxed_in": "r²SCAN+rVV10", "starting_structure": "a measured one from the Crystallography Open Database", "slab": {"atoms": 147, "thickness_A": 21.1, "surface_cell": {"a": 7.64, "b": 8.97, "gamma": 109.0}}}, "values": {"surface_energy_J_per_m2": 0.23, "ionisation_energy_eV": 4.86, "electron_affinity_eV": 3.13, "ionisation_energy_hse06_eV": 6.0, "electron_affinity_hse06_eV": 2.2, "gap_at_face_eV": 1.73, "tensile_surface_stress_averaged_over_directions_N_per_m": 0.1, "outer_atoms_move_out_from_slab_middle_A": {"H": 0.21}, "moment_within_spheres_of_topmost_atoms_μB": {"Cu": 0.64}, "their_moment_within_spheres_in_the_crystal_μB": {"Cu": 0.64}}, "ground_state": {"method": "r²SCAN+rVV10", "program": "dft", "energy_above_hull_meV_per_atom": 265, "magnetic_order": "ferromagnetic", "kind_of_order_is_decided_in_this_method": false}, "notes_on_the_results": {"notes": ["The remaining notes are on the crystal's structure and ground state.", "Its volume ends 7% smaller and its cell's b ends 6% shorter than in the measured structure from which it began. The calculation leaves out thermal and zero-point expansion.", "The magnetic order is undecided, since the lowest states are too close to rank with confidence. The spins lie 7.6 Å or more apart and hardly couple, so they would be paramagnetic at all but the lowest temperatures.", "The gap depends on the order: in r²SCAN+rVV10 and on the same k-points, another state, with opposed spins and no net moment, has a gap that is 0.09 eV wider."]}, "run_times": {"this_property": ["The learned potential PET-OMat, first guess at the structure, which DFT may not use (49 atoms): 31 s on 4 vCPUs (AMD EPYC).", "The learned potential PET-OMat, screening and relaxations of candidate slabs, 6 runs: from 8 s (at most 96 atoms) to 41 min (at most 200 atoms, 15 faces) on 16 vCPUs, summing to 57 min.", "r²SCAN+rVV10 relaxation in a fixed cell, 5 runs (spin-polarised, cell with vacuum): from 2.4 min (98 atoms, 6 k-points, 17 steps) to 5.1 min (147 atoms, 4 k-points, 22 steps) on 16 vCPUs (AMD EPYC), summing to 17 min.", "r²SCAN+rVV10 single point, 10 runs (spin-polarised): from 15 s (49 atoms, 36 k-points) to 2.1 min (245 atoms, 6 k-points, cell with vacuum) on 16 vCPUs (AMD EPYC), summing to 7.5 min.", "r²SCAN+rVV10 single point with band energies, 3 runs (spin-polarised): from 13 s (49 atoms, 18 k-points, bands at 1 k-point) to 4.2 min (245 atoms, 6 k-points, bands at 14 k-points, cell with vacuum) on 16 vCPUs (AMD EPYC), summing to 6.6 min.", "HSE06 single point with band energies (49 atoms, 18 k-points, bands at 3 k-points, spin-polarised): 57 s on 16 vCPUs (AMD EPYC).", "HSE06 single point, 2 runs (4 k-points, spin-polarised, cell with vacuum): 2.3 min (98 atoms) and 6.4 min (147 atoms) on 16 vCPUs (AMD EPYC).", "Together these used 26 vCPU-hours.", "These runs were for 3 cuts of its faces together."]}}